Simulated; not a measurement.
{"formula": "Ba2LuO4", "space_group": "I4/mmm", "property": "orbital make-up of the electronic states", "method": {"name": "r²SCAN, with Löwdin's projections of the states", "program": "our DFT code", "known_error": "In our tests on 61 crystals, our DFT code and VASP agreed within 0.05 eV on a centre and 1 point on a share nine times in ten, but another choice of orbitals often changes a share by 10 to 60% of itself, and typically moves a centre by 0.1 eV, or by 0.3 for an early metal's d and 0.7 for a metal's p."}, "notes": ["Our DFT code projects the states on free atoms' orbitals, made orthogonal by Löwdin's method, and our own script averages over energy, so counts and shares are approximate.", "A shell's centre is the mean energy of the middle 80% of its filled states, over all its element's atoms, and its marks are the means around their 10% and 90% points. Its count includes its share of the bonds, so a formally empty shell has one too.", "What a shell has below the lowest energy that is counted, as in the 2s bands of N, O and F, is left out, so its count can be short.", "Energies are from the Fermi level, and states are counted down to −12 eV, or −17 for Ba 5p. A shell may have gaps between its marks, so its centre is a mean and needn't be a level. Weight in a distant band can pull a mark far out, and the centre too.", "Densities of states are of both spins, and are converged to about 5%, except beside narrow peaks and in dips. Those at the Fermi level are averaged over about 0.1 eV, so beside a steep edge they take in its tail.", "The rest of the states lies in shells that aren't named, such as most elements' outer s, or in no orbital, as between the atoms. Most metals' empty p shells aren't projected on, so their neighbours' counts and shares take in part of that weight.", "The empty d shell of Ba is projected on for the shares, and not for the counts.", "The d shells of Ba and Lu are wide enough to take in part of the neighbours' states, so their weight in the filled states and at the Fermi level can be too high.", "r²SCAN puts Lu's filled 4f levels too high, so their centre is too shallow.", "These states are calculated without spin–orbit coupling, which would split Ba 5p and Lu 4f.", "The remaining notes are on the crystal's structure and ground state.", "Without a U, r²SCAN can turn an insulating oxide or halide with moments into a metal.", "r²SCAN can give a metal moments that are too large, or that the real one lacks, and can choose the wrong order."], "structure": {"cell": {"a": 4.283, "c": 13.367}, "sites": [["Ba", "4e", 0, 0, 0.356], ["Lu", "2a", 0, 0, 0], ["O", "4c", 0, 0.5, 0], ["O", "4e", 0, 0, 0.1633]], "relaxed_in": "r²SCAN", "starting_structure": "a calculated one from the Alexandria database"}, "values": {"filled_shells": {"Ba 5p": {"electrons_per_atom": 5.9, "centre_eV": -10.9, "lower_mark_eV": -11.2, "upper_mark_eV": -10.3}, "Lu 5d": {"electrons_per_atom": 1.5, "centre_eV": -2.32, "lower_mark_eV": -6.1, "upper_mark_eV": -1.3}, "Lu 4f": {"electrons_per_atom": 13.9, "centre_eV": -2.14, "lower_mark_eV": -2.6, "upper_mark_eV": -1.4}, "O 2p": {"electrons_per_atom": 5.1, "centre_eV": -1.53, "lower_mark_eV": -2.9, "upper_mark_eV": -0.5}}, "states_at_the_fermi_level_per_eV_per_atom": 0.61, "mean_states_per_eV_per_atom_in_ranges_from_the_fermi_level": {"−1.5 to 0 eV": 1.25, "−0.3 to 0 eV": 0.42, "0 to 0.3 eV": 0.46, "0 to 1.5 eV": 0.095}, "shares_at_the_fermi_level_percent": {"O 2p": 80, "Lu 4f": 12, "Ba 5d": 3, "Lu 5d": 1, "the rest": 4}, "states_at_the_fermi_level_per_eV_per_atom_of_its_element": {"Ba 5d": 0.055, "Lu 5d": 0.027, "Lu 4f": 0.53, "O 2p": 0.85}}, "ground_state": {"method": "r²SCAN", "program": "our DFT code", "energy_above_hull_meV_per_atom": 48, "magnetic_order": "ferromagnetic"}, "notes_on_the_results": {"notes": ["Within 1.5 eV of the Fermi level the density of states, per eV and atom and averaged over about 0.1 eV, is highest (1.79) at −0.80 eV. It stays above half of that from −2.83 to −0.33 eV, which reaches beyond those 1.5 eV. Within 1.5 eV of the Fermi level it is lowest (0.000) at the upper end of that range."]}, "run_times": {"this_property": ["Our DFT code, r²SCAN single point with density of states, 2 runs (7 atoms, 9×9×9 k-mesh, 16×16×16 k-mesh for the density of states, spin-polarised): 35 to 38 s each on 16 vCPUs (AMD EPYC).", "Of these, the runs added for the analysis of the shells (methods run: r²SCAN) used 10 vCPU-minutes.", "Of these, the runs added for the analysis of the Fermi level (methods run: r²SCAN) used 9.3 vCPU-minutes.", "A calculation may also rest on runs that weren't added for it."]}}